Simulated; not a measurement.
{"formula": "TmAl3", "space_group": "Pm-3m", "property": "orbital make-up of the electronic states", "method": {"name": "r²SCAN, with Löwdin's projections of the states", "program": "our DFT code", "known_error": "In our tests on 61 crystals, our DFT code and VASP agreed within 0.05 eV on a centre and 1 point on a share nine times in ten, but another choice of orbitals often changes a share by 10 to 60% of itself, and typically moves a centre by 0.1 eV, or by 0.3 for an early metal's d and 0.7 for a metal's p."}, "notes": ["Our DFT code projects the states on free atoms' orbitals, made orthogonal by Löwdin's method, and our own script averages over energy, so counts and shares are approximate.", "A shell's centre is the mean energy of the middle 80% of its filled states, over all its element's atoms, and its marks are the means around their 10% and 90% points. Its count includes its share of the bonds, so a formally empty shell has one too.", "Energies are from the Fermi level, and states are counted down to −17 eV. A shell may have gaps between its marks, so its centre is a mean and needn't be a level. Weight in a distant band can pull a mark far out, and the centre too.", "Densities of states are of both spins, and are converged to about 5%, except beside narrow peaks and in dips. Those at the Fermi level are averaged over about 0.1 eV, so beside a steep edge they take in its tail.", "The rest of the states lies in shells that aren't named, such as most elements' outer s, or in no orbital, as between the atoms. Most metals' empty p shells aren't projected on, so their neighbours' counts and shares take in part of that weight.", "The d shell of Tm is wide enough to take in part of the neighbours' states, so its weight in the filled states and at the Fermi level can be too high.", "The remaining notes are on the crystal's structure and ground state.", "Tm is calculated as trivalent, with its 4f electrons held in the core, so their moment and levels are left out. Its PAW file is pslibrary's, regenerated with an added f projector that was set by agreement with VASP."], "structure": {"cell": {"a": 4.195}, "sites": [["Tm", "1a", 0, 0, 0], ["Al", "3c", 0, 0.5, 0.5]], "relaxed_in": "r²SCAN", "starting_structure": "a calculated one from the Materials Project"}, "values": {"filled_shells": {"Tm 5d": {"electrons_per_atom": 2.8, "centre_eV": -2.61, "lower_mark_eV": -5.9, "upper_mark_eV": -0.6}, "Al 3p": {"electrons_per_atom": 2.0, "centre_eV": -3.41, "lower_mark_eV": -7.4, "upper_mark_eV": -1.0}}, "states_at_the_fermi_level_per_eV_per_atom": 0.28, "mean_states_per_eV_per_atom_in_ranges_from_the_fermi_level": {"−1.5 to 0 eV": 0.32, "−0.3 to 0 eV": 0.29, "0 to 0.3 eV": 0.29, "0 to 1.5 eV": 0.4}, "shares_at_the_fermi_level_percent": {"Al 3p": 47, "Tm 5d": 38, "the rest": 15}, "states_at_the_fermi_level_per_eV_per_atom_of_its_element": {"Tm 5d": 0.42, "Al 3p": 0.17}}, "ground_state": {"method": "r²SCAN", "program": "our DFT code", "energy_above_hull_meV_per_atom": 0, "magnetic_order_without_4f_moments": "none"}, "notes_on_the_results": {"notes": ["Within 1.5 eV of the Fermi level the density of states, per eV and atom and averaged over about 0.1 eV, is highest (0.67) at +1.10 eV. Within 1.5 eV of the Fermi level it is lowest (0.26) at +0.40 eV."]}, "run_times": {"this_property": ["Our DFT code, r²SCAN single point with density of states (4 atoms, 9×9×9 k-mesh, 16×16×16 k-mesh for the density of states): 7 s on 4 vCPUs (AMD EPYC)."]}}